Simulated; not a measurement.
{"material": "amorphous Si₁₀Ge₇Se₈₃", "family": "selector and phase-change alloys", "design": {"base": "Se", "second": "Ge", "second_percent": 7, "third": "Si", "third_percent": 10, "fourth": null, "fourth_percent": 0}, "nominal_atomic_percent": {"Ge": 7.0, "Se": 83.0, "Si": 10.0}, "method": "One cell of this glass, which learned potentials quenched from the melt and DFT then relaxed. One cell's values scatter about the glass's. The melts were cooled under a load, which was chosen to bring six trial glasses near their measured densities. So fast a quench leaves more disorder than a real glass has, and the composition may really crystallise or unmix. VASP then calculated the cells in r²SCAN+rVV10 at one k-point, without spin. A cell counts as relaxed if no force is over 0.15 eV/Å. A learned potential proposes how the ions follow a strain or a field, and directions in which it slides are pinned. That can leave one cell's modulus a fifth too high. The moduli are Voigt's averages, an upper bound. Neighbours are counted within 0.4 Å of the sum of their covalent radii but not across four-membered rings, and their means are over the atoms. The mean bond length averages each kind of bond's median. The formation energy is from the elements' crystals and molecules, whose runs had their own cutoff and k-meshes, with no correction. The electrons' responses are plain r²SCAN's. The spectrum is of independent electrons on a finer mesh, with the empty bands raised by HSE06's shift. Tauc's line is fitted where α is 100,000 to 400,000 per cm. The index is at 1550 nm, from that spectrum alone. The index leaves out the defects' absorption, below the Tauc gap or under 0.25 eV in r²SCAN. A nearly gapless cell's index can be a fifth from the others'.", "check_against_measurements": {"summary": "Against measurements on chalcogenide films and glasses, this method's mean error, and its root-mean-square error in a change, were: density 3% low and 4% (32 cases, and 1 with no value); Young's modulus 14% low and 20% (32 cases); index 7% high and 11% (18 cases); dielectric constant κ 4% high and 24% (8 cases, and 2 with no value); Tauc gap 22% low and 29% (27 cases). Over amorphous materials of all sorts, they were 1% high and 2% for 50 bond lengths, and 1% high and 13% for 53 coordination numbers. Between like materials the Tauc gap did no better than predicting no change. There were too few cases to judge dielectric constant κ. No formation energy or thermal conductivity was compared.", "properties": {"density": {"bar": "met", "least_change_taken_as_resolved": "10%"}, "Young's modulus": {"bar": "missed, with an error in a change of 20%, against a bar of 13% and 44% for predicting no change", "least_change_taken_as_resolved": "22%"}, "refractive index": {"bar": "missed, with an error in a change of 11%, against a bar of 3.5% and 22% for predicting no change", "least_change_taken_as_resolved": "13%"}, "mean bond length": {"bar": "missed, with an error in a change of 2.7% among films, against a bar of 2% and 22% for predicting no change", "least_change_taken_as_resolved": "4%"}, "mean coordination number": {"bar": "missed, with an error in a change of 13% (15% among films), against a bar of 10% and 69% for predicting no change", "least_change_taken_as_resolved": "17%"}}, "failed": {"Tauc gap, between like materials": "an error in a change of 29%, against a bar of 9% and 24% for predicting no change"}}, "atoms_in_the_cell": {"Ge": 7, "Se": 83, "Si": 10}, "density_g_per_cm3": 3.896, "youngs_modulus_gpa": 10.94, "mean_coordination": 2.34, "mean_bond_length_angstrom": 2.343, "formation_energy_ev_per_atom": -0.115, "static_dielectric_constant": 7.038, "refractive_index": 2.387, "tauc_gap_ev": 1.621, "bulk_modulus_gpa": 9.246, "shear_modulus_gpa": 4.199, "electronic_dielectric_constant": 5.761, "hse06_gap_between_levels_at_gamma_ev": 1.886, "failures": [], "structure_from_the_learned_potential": {"cubic_cell_side_angstrom": 14.633, "positions_angstrom": {"Ge": [[2.656, 14.448, 0.821], [10.016, 12.358, 10.561], [8.133, 6.703, 3.613], [6.726, 9.663, 1.861], [7.44, 4.442, 1.613], [2.606, 1.687, 7.729], [13.737, 5.157, 2.767]], "Se": [[11.214, 7.518, 8.136], [2.102, 14.479, 13.147], [13.593, 12.294, 12.015], [4.088, 9.991, 3.966], [3.717, 10.35, 7.079], [8.336, 12.356, 8.884], [11.197, 2.713, 1.128], [9.426, 5.751, 1.852], [2.118, 6.797, 5.951], [8.213, 1.773, 5.897], [8.606, 12.106, 12.413], [9.06, 2.934, 12.036], [2.832, 3.495, 14.02], [5.087, 12.064, 7.735], [8.067, 9.077, 3.717], [10.851, 8.576, 0.514], [13.394, 12.609, 8.142], [2.271, 6.658, 3.616], [4.483, 8.914, 1.874], [14.516, 7.379, 6.416], [2.496, 12.365, 1.932], [4.781, 0.835, 1.274], [11.479, 7.446, 11.319], [12.585, 11.348, 3.972], [14.531, 9.187, 10.492], [5.979, 4.246, 10.066], [5.79, 9.51, 13.271], [0.09, 0.616, 10.002], [13.597, 2.159, 7.036], [13.862, 7.56, 2.635], [1.89, 14.271, 6.735], [14.394, 2.788, 12.516], [3.437, 1.34, 9.945], [12.918, 4.301, 0.69], [5.197, 12.777, 11.24], [8.85, 6.086, 5.779], [7.18, 1.069, 9.28], [11.643, 8.232, 2.717], [14.491, 9.678, 6.894], [9.249, 6.696, 11.793], [9.555, 4.152, 8.833], [4.817, 6.095, 14.238], [0.816, 1.237, 1.467], [6.546, 4.459, 14.049], [5.877, 0.593, 13.856], [1.859, 7.476, 14.552], [10.144, 9.641, 8.354], [1.981, 8.356, 9.628], [7.117, 9.088, 7.977], [10.217, 13.082, 6.151], [12.494, 13.753, 1.156], [2.134, 12.155, 9.727], [1.045, 9.631, 14.496], [4.644, 13.789, 4.544], [11.107, 14.48, 10.597], [0.093, 6.256, 13.477], [9.138, 2.877, 4.064], [6.097, 5.55, 3.241], [1.425, 4.567, 2.994], [7.927, 2.166, 2.149], [11.442, 10.474, 10.186], [5.597, 12.866, 13.564], [6.326, 12.819, 5.869], [10.673, 12.265, 1.048], [10.858, 7.379, 5.835], [10.052, 0.633, 6.871], [11.962, 13.499, 4.538], [1.355, 6.154, 9.333], [6.519, 12.05, 2.007], [0.942, 3.369, 7.394], [6.706, 9.389, 10.331], [11.779, 0.874, 14.406], [7.774, 9.05, 14.462], [5.167, 7.407, 12.373], [5.082, 8.314, 7.254], [4.63, 2.553, 6.844], [13.224, 2.283, 4.752], [12.291, 5.183, 11.233], [2.64, 4.945, 10.907], [11.759, 10.562, 14.388], [0.101, 10.88, 4.904], [12.391, 4.495, 4.613], [2.336, 10.819, 12.903]], "Si": [[0.761, 13.585, 8.562], [4.477, 12.066, 3.059], [7.133, 11.628, 10.71], [13.146, 13.611, 10.179], [10.06, 4.704, 10.997], [1.273, 1.822, 13.926], [7.938, 3.066, 10.026], [5.273, 2.322, 9.033], [1.304, 4.493, 12.678], [0.787, 11.128, 11.253]]}}, "structure_relaxed_by_dft": {"cubic_cell_side_angstrom": 14.628, "positions_angstrom": {"Ge": [[2.587, 14.402, 0.826], [9.966, 12.295, 10.518], [8.113, 6.707, 3.67], [6.717, 9.609, 1.873], [7.407, 4.392, 1.732], [2.646, 1.737, 7.761], [13.743, 5.203, 2.785]], "Se": [[11.305, 7.507, 8.104], [2.02, 14.455, 13.146], [13.555, 12.247, 11.937], [4.084, 9.975, 3.988], [3.666, 10.31, 7.088], [8.298, 12.262, 8.837], [11.172, 2.786, 1.088], [9.369, 5.739, 1.885], [2.075, 6.864, 5.965], [8.253, 1.766, 5.88], [8.559, 12.005, 12.378], [9.165, 3.204, 12.069], [2.851, 3.467, 14.058], [5.042, 12.015, 7.713], [8.069, 9.084, 3.745], [10.837, 8.598, 0.531], [13.323, 12.705, 8.061], [2.209, 6.709, 3.626], [4.49, 8.804, 1.95], [14.466, 7.416, 6.494], [2.457, 12.323, 1.938], [4.78, 0.717, 1.22], [11.815, 7.556, 11.243], [12.49, 11.384, 3.925], [0.006, 9.184, 10.335], [6.01, 4.295, 10.103], [5.789, 9.471, 13.263], [0.02, 0.649, 10.02], [13.632, 2.139, 7.016], [13.846, 7.617, 2.753], [1.915, 14.334, 6.739], [14.388, 2.852, 12.556], [3.449, 1.36, 9.987], [12.882, 4.397, 0.692], [5.144, 12.655, 11.159], [8.835, 6.033, 5.804], [7.222, 1.103, 9.45], [11.595, 8.249, 2.746], [14.409, 9.739, 6.896], [9.541, 6.92, 11.644], [9.567, 4.179, 8.776], [4.785, 6.101, 14.419], [0.774, 1.237, 1.485], [6.4, 4.378, 14.197], [5.757, 0.544, 13.744], [1.818, 7.584, 14.573], [10.13, 9.593, 8.298], [2.133, 8.372, 9.567], [7.06, 8.943, 7.966], [10.15, 13.113, 6.189], [12.547, 13.78, 1.118], [2.104, 12.231, 9.647], [0.955, 9.713, 14.408], [4.621, 13.756, 4.537], [11.043, 14.431, 10.645], [0.111, 6.283, 13.533], [9.419, 2.393, 3.889], [6.085, 5.495, 3.38], [1.42, 4.573, 3.041], [7.874, 2.065, 2.17], [11.452, 10.449, 10.11], [5.516, 12.799, 13.47], [6.309, 12.846, 5.877], [10.697, 12.323, 0.968], [10.911, 7.225, 5.827], [9.995, 0.667, 6.982], [11.868, 13.529, 4.546], [1.52, 6.151, 9.347], [6.469, 12.0, 1.936], [0.939, 3.389, 7.452], [6.686, 9.259, 10.314], [11.797, 0.947, 14.39], [7.765, 9.015, 14.459], [5.115, 7.331, 12.481], [4.987, 8.225, 7.283], [4.697, 2.591, 6.918], [13.291, 2.249, 4.716], [12.45, 5.216, 11.007], [2.729, 4.982, 11.004], [11.743, 10.565, 14.34], [14.628, 10.883, 4.863], [12.396, 4.439, 4.595], [2.314, 10.867, 12.85]], "Si": [[0.706, 13.658, 8.529], [4.458, 12.038, 3.038], [7.098, 11.506, 10.668], [13.088, 13.618, 10.148], [10.198, 4.864, 10.875], [1.255, 1.83, 13.935], [7.997, 3.149, 10.083], [5.315, 2.341, 9.122], [1.335, 4.522, 12.734], [0.791, 11.147, 11.167]]}}, "run_times": ["melt and quench on a learned NEP in LAMMPS, and an anneal on PET-MAD-S 1.6, 6 runs (100 atoms): 1,107 to 1,192 s each on 4 vCPUs (AMD EPYC).", "r²SCAN+rVV10 relaxation in VASP, 6 runs (100 atoms): 526 to 2,785 s each on 16 vCPUs (AMD EPYC, Intel Xeon).", "r²SCAN response to a field in VASP, 4 runs (100 atoms): 1,369 to 2,856 s each on 16 vCPUs (AMD EPYC, Intel Xeon).", "r²SCAN+rVV10 force constants in VASP, 4 runs (100 atoms): 546 to 758 s each on 16 vCPUs (AMD EPYC).", "r²SCAN+rVV10 elastic constants in VASP, 6 runs (100 atoms): 775 to 1,656 s each on 16 vCPUs (AMD EPYC).", "HSE06 levels in VASP, 4 runs (100 atoms): 158 to 520 s each on 16 vCPUs (AMD EPYC, Intel Xeon).", "r²SCAN optical spectrum in VASP, 4 runs (100 atoms): 701 to 954 s each on 16 vCPUs (AMD EPYC, Intel Xeon)."]}